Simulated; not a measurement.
{"formula": "TmTe", "space_group": "Fm-3m", "property": "the gap and the moments in a hybrid functional", "method": {"name": "a hybrid functional, starting from the crystal as relaxed in r²SCAN+U (U = 5 eV on Tm)", "program": "dft", "settings": {"hybrid": "r2SCAN0"}, "run_in": "r²SCAN0", "as_run": ["The DFT code calculated the crystal as relaxed in r²SCAN+U, with no atom moved and in its magnetic order, in r²SCAN0, which has 25% exact exchange at every range, with the rest of exchange and correlation from r²SCAN."], "in_general": "Bands and any moments are made self-consistent in the hybrid from the ground state's magnetic order, with atoms held and without spin–orbit coupling. The less a crystal screens, the more exact exchange it needs. In our tests against 125 nonmagnetic solids' measured gaps, HSE06 was mostly nearer where PBE0 gave under 5 eV, which averaged 0.5 too wide. PBE0 was nearer above. Beyond 6.5 eV both fell short. The DFT code gives the levels and the moments, and our own scripts find the band edges among them.", "caveats": ["Spin–orbit coupling, which is left out, may narrow this gap. In our tests on 257 tellurides, pooled over methods from PBE and r²SCAN to hybrids and G₀W₀, it took 0.2 eV off the gap in the median, and up to 0.6.", "Its ground states have the 4f electrons of Tm in the valence, without multiplets, so a moment is a spin moment alone. The real Tm²⁺ ion also has a larger orbital moment."]}, "notes": ["The DFT code calculated the crystal as relaxed in r²SCAN+U, with no atom moved and in its magnetic order, in r²SCAN0, which has 25% exact exchange at every range, with the rest of exchange and correlation from r²SCAN."], "structure": {"cell": {"a": 6.372}, "sites": [["Tm", "4a", 0, 0, 0], ["Te", "4b", 0.5, 0.5, 0.5]], "relaxed_in": "r²SCAN+U (U = 5 eV on Tm)", "starting_structure": "a measured one from the Crystallography Open Database"}, "values": {"band_gap_by_r²SCAN0_in_eV": 1.19}, "notes_on_the_results": {"notes": ["Band gap (r²SCAN0): 1.19 eV, from the top of the valence bands at Γ in the minority spin to the bottom of the conduction bands at X in the other. The least direct gap within one spin is 1.53 eV, at X. Spin–orbit coupling, which is left out, may narrow this gap. In our tests on 257 tellurides, pooled over methods from PBE and r²SCAN to hybrids and G₀W₀, it took 0.2 eV off the gap in the median, and up to 0.6. r²SCAN+U's own gap is 0.45 eV, and its least direct gap within one spin is 0.90 eV.", "Moments in r²SCAN0: Tm 1.02 (1.01 before) μB, with a net moment of 1.00 μB per formula unit."]}, "run_times": {"this_calculation": ["r²SCAN0 single point (2 atoms, 5×5×5 k-mesh, spin-polarised): 28 s on 16 vCPUs (Intel Xeon).", "r²SCAN0 single point with band energies (2 atoms, 5×5×5 k-mesh, bands at 3 k-points, spin-polarised): 42 s on 16 vCPUs (Intel Xeon).", "Together these used 19 vCPU-minutes."]}}